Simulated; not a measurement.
{"formula": "Sr3Pb(CO3)4", "space_group": "R32", "property": "orbital make-up of the electronic states", "method": {"name": "r²SCAN, with Löwdin's projections of the states", "program": "our DFT code", "known_error": "In our tests on 61 crystals, our DFT code and VASP agreed within 0.05 eV on a centre and 1 point on a share nine times in ten, but another choice of orbitals often changes a share by 10 to 60% of itself, and typically moves a centre by 0.1 eV, or by 0.3 for an early metal's d and 0.7 for a metal's p."}, "notes": ["Our DFT code projects the states on free atoms' orbitals, made orthogonal by Löwdin's method, and our own script averages over energy, so counts and shares are approximate.", "A shell's centre is the mean energy of the middle 80% of its filled states, over all its element's atoms, and its marks are the means around their 10% and 90% points. Its count includes its share of the bonds, so a formally empty shell has one too.", "What a shell has below the lowest energy that is counted, as in the 2s bands of N, O and F, is left out, so its count can be short.", "Energies are from the valence-band top, and states are counted down to −12 eV, or −17 for Pb 6s. A shell may have gaps between its marks, so its centre is a mean and needn't be a level. Weight in a distant band can pull a mark far out, and the centre too.", "The shares of the highest filled and the lowest empty state are means over any states that are degenerate with them. Those within 0.3 eV can differ, since a flatter band nearby can outweigh that state.", "The rest of the states lies in shells that aren't named, such as most elements' outer s, or in no orbital, as between the atoms. Most metals' empty p shells aren't projected on, so their neighbours' counts and shares take in part of that weight.", "The empty d shell of Sr is projected on for the shares, and not for the counts.", "The d shell of Sr is wide enough to take in part of the neighbours' states, so its weight in the filled states can be too high.", "These states are calculated without spin–orbit coupling, which would split Pb 6p.", "The remaining notes are on the crystal's structure and ground state.", "The gap in r²SCAN is typically 20 to 30% too narrow, by our tests.", "With spin–orbit coupling a gap in r²SCAN is usually too narrow, so it needn't be nearer the real one than the gap without."], "values": {"filled_shells": {"Pb 6s": {"electrons_per_atom": 1.9, "centre_eV": -5.65, "lower_mark_eV": -8.6, "upper_mark_eV": -0.9}, "Pb 6p": {"electrons_per_atom": 0.8, "centre_eV": -3.86, "lower_mark_eV": -7.6, "upper_mark_eV": -1.7}, "C 2p": {"electrons_per_atom": 1.4, "centre_eV": -5.99, "lower_mark_eV": -6.5, "upper_mark_eV": -5.5}, "O 2p": {"electrons_per_atom": 4.8, "centre_eV": -3.16, "lower_mark_eV": -7.0, "upper_mark_eV": -0.7}}, "shares_within_0.3_eV_of_the_valence_band_top_percent": {"O 2p": 91, "Pb 6s": 6, "Sr 4d": 1, "the rest": 2}, "shares_within_0.3_eV_of_the_conduction_band_bottom_percent": {"Pb 6p": 62, "O 2p": 9, "C 2p": 8, "Sr 4d": 6, "the rest": 15}, "shares_of_the_highest_filled_state_percent": {"O 2p": 84, "Pb 6s": 12, "Sr 4d": 3, "C 2p": 1, "the rest": 1}, "shares_of_the_lowest_empty_state_percent": {"Pb 6p": 60, "Sr 4d": 7, "O 2p": 5, "C 2p": 4, "the rest": 24}}, "structure": {"cell": {"a": 10.486, "c": 9.296}, "sites": [["Sr", "9d", 0.5193, 0, 0], ["Pb", "3a", 0, 0, 0], ["C", "3b", 0, 0, 0.5], ["C", "9e", 0.4793, 0, 0.5], ["O", "9e", 0.6013, 0, 0.5], ["O", "9e", 0.8774, 0, 0.5], ["O", "18f", 0.0225, 0.2105, 0.8336]], "relaxed_in": "r²SCAN", "starting_structure": "a calculated one from the Alexandria database"}, "ground_state": {"method": "r²SCAN", "program": "our DFT code", "energy_above_hull_meV_per_atom": 59, "magnetic_order": "none"}, "run_times": {"this_property": ["Our DFT code, r²SCAN single point with density of states, 2 runs (20 atoms, 4×4×4 k-mesh, 9×9×9 k-mesh for the density of states): 49 to 58 s each on 16 vCPUs (Intel Xeon).", "Of these, the runs added for the analysis of the shells (methods run: r²SCAN) used 13 vCPU-minutes.", "Of these, the runs added for the analysis of the band edges (methods run: r²SCAN) used 15 vCPU-minutes.", "A calculation may also rest on runs that weren't added for it."]}}